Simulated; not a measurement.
{"formula": "BaHgNiF6", "space_group": "P-31c", "property": "magnetic ordering temperature, exchange couplings and magnons", "method": {"name": "r²SCAN+U (U = 2.4 eV on Ni) fit to collinear orders' energies, with a classical Monte Carlo", "program": "The DFT code and UppASD 6.0.2", "known_error": "On oxides and fluorides with a U it was mostly too low, and came within a quarter of the measured ordering temperature for 7 of 9 in our first test but only 1 of 11 in a second, where it gave 0.1 to 2 times the measured one, and it was far too high for a ferromagnetic iodide."}, "notes": ["These values belong to the calculated collinear order, which may well not be the real one, and another order would have others.", "The couplings are from the energies of collinear orders, with the relaxed crystal held. 10 runs were made, in cells of up to 36 atoms. The k-meshes have 16 to 48 points.", "The model leaves out anisotropy, which can hold a collinear order against a small gain.", "The Curie–Weiss temperature is much rougher than an ordering temperature, and can have the wrong sign where couplings compete.", "A coupling's neighbours are the number of such pairs that an atom of its first site has, on average.", "With the same couplings, quantum spins S would have mean-field and Curie–Weiss temperatures (S + 1)/S times as large as these classical ones.", "With a U the couplings and magnons may still be too strong. Classical spins order too low, which can hide that in the temperature.", "The values leave out spin–orbit coupling.", "The remaining notes are on the crystal's structure and ground state.", "In our tests on five chlorides and bromides, the gap in r²SCAN with a U was up to 1.5 eV too narrow. We have tested no fluoride, whose gap may be several eV too narrow.", "r²SCAN+U can choose the wrong magnetic order, or give one to a crystal that really has none."], "caution": "Some of these results are doubtful; see the notes after them.", "structure": {"cell": {"a": 5.719, "c": 10.859}, "sites": [["Ba", "2b", 0, 0, 0], ["Hg", "2c", "1/3", "2/3", 0.25], ["Ni", "2d", "2/3", "1/3", 0.25], ["F", "12i", 0.0386, 0.3832, 0.6446]], "relaxed_in": "r²SCAN+U (U = 2.4 eV on Ni)", "starting_structure": "a calculated one from the Alexandria database"}, "values": {"curie_temperature_K": null, "mean_field_temperature_K": null, "curie_weiss_temperature_K": -0.48, "model_keeps_the_order": false, "magnon_bandwidth_meV": null, "mean_spins_with_what_they_induce_μB": {"Ni": 2.0}, "chief_couplings": [{"pair": "Ni–Ni", "distance_Å": 5.72, "neighbours": 6, "J_meV": -0.01}, {"pair": "Ni–Ni", "distance_Å": 6.35, "neighbours": 6, "J_meV": 0.0}, {"pair": "Ni–Ni", "distance_Å": 8.55, "neighbours": 6, "J_meV": -0.01}]}, "ground_state": {"method": "r²SCAN+U", "program": "dft", "energy_above_hull_meV_per_atom": 55, "magnetic_order": "ferromagnetic", "kind_of_order_is_decided_in_this_method": false}, "notes_on_the_results": {"notes": ["They are fitted to E = −Σ J e·e over pairs of unit vectors, so a positive J favours parallel spins. There are 3 couplings, out to 8.5 Å, which take in those of longer bonds. The fit misses the energies by 0.00 meV per spin, where those energies span 0.10 meV per spin. One of the orders lies 0.10 meV per spin below the calculated order.", "All of one atom's couplings add up to: Ni −0.12 meV.", "Cooled in UppASD, the model ends in another collinear order, 0.10 meV per spin below this order. In that state the Ni–Ni pairs at 5.72 Å that are parallel in this order have a mean cosine of −0.33, and the Ni–Ni pairs at 8.55 Å that are parallel in this order have a mean cosine of −1.00.", "In a classical Monte Carlo (UppASD) the cooled state orders at 0.24 K, against 0.33 K in mean field. Since that state isn't the collinear order that was calculated, neither of its temperatures is given as a value. The order's stiffness depends on distant couplings, which stand in for all longer ones, so the Monte Carlo's figure is rough.", "The remaining notes are on the crystal's structure and ground state.", "The magnetic order is undecided, since the lowest states are too close to rank with confidence."]}, "run_times": {"this_property": ["r²SCAN+U single point, 2 runs (18 atoms, 48 k-points, spin-polarised): 20 to 35 s each on 4 vCPUs (Intel Xeon).", "r²SCAN+U single point, 8 runs (36 atoms, spin-polarised): from 10 s to 39 s (both of those: 16 k-points) on 16 vCPUs, summing to 2.9 min.", "UppASD, classical Heisenberg Monte Carlo temperature scan with the model's ground state (2 spins and 18 couplings per cell, supercells of some thousands of spins): 20 s on 16 vCPUs (AMD EPYC).", "Together these used 56 vCPU-minutes."]}}